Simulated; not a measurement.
{"formula": "EuPdAl4Si2", "space_group": "P4/mmm", "property": "optical response and colour of a metal", "method": {"name": "r²SCAN", "program": "dft", "known_error": "In our tests on 21 metals, its reflectance near 633 nm missed the measured one by 4 percentage points in the median, but by 19 to 28 in copper, TiN and AuAl₂, and in an earlier test by 38 in VN."}, "notes": ["The spectrum is that of independent particles, without local fields or spin–orbit coupling. The free electrons' damping isn't calculated, but taken as 0.1 eV. The transitions between bands are smeared by 0.1 eV, and their lifetimes, which would smooth peaks and dips, are left out.", "A reflectance is a flat surface's at normal incidence, and the colour is that of its mirror reflection in daylight. They and ε are means over polarisations. The film is free-standing and has that mean ε, and the sunlight is AM1.5G. The sphere is far smaller than the wavelength, and a value for a range is a mean over photon energy. The dip is the lowest clear local minimum from 390 to 750 nm, and its place is only rough.", "These are the figures of the magnetic order that is given, and can change much with that order. The plasma energy and colour can be far off if the moments are false. r²SCAN misplaces the f levels of Eu, so the transitions from or to them are unreliable.", "The lowest plasmon is taken as the first energy at which ε₁ rises through zero with an ε₂ under 2, or under 5 if that zero is sharp. The strongest peak of energy loss can lie far higher. Over 8 eV ε₁ often grazes zero, so the plasmon can be many eV wide, and another zero could have counted. Its energy hasn't been tested against measurement.", "The remaining notes are on the crystal's structure and ground state.", "r²SCAN puts Eu's filled 4f levels too high, which narrows the gap of a compound of divalent Eu or closes it, and its volume can be 5% too small.", "r²SCAN can choose the wrong magnetic order in a metal."], "caution": "The crystal's structure or ground state is in some doubt; see the notes after the results.", "values": {"unscreened_plasma_energy_of_free_electrons_eV": 3.57, "least_unscreened_plasma_energy_over_polarisations_eV": 2.89, "polarisation_of_plasmon_and_onset": "across c", "lowest_plasmon_eV": 15.67, "interband_onset_eV": null, "reflectance_percent": {"450 nm": 53, "550 nm": 51, "633 nm": 51, "650 nm": 51}, "permittivity_at_633_nm": {"ε1": 7.3, "ε2": 22}, "dip_in_reflectance": {"wavelength_nm": 580, "reflectance_percent": 51}, "interband_ε2": {"0.5 eV": 44, "0.75 eV": 29, "1 eV": 22, "1.25 eV": 22, "1.5 eV": 23, "2 eV": 21, "3 eV": 19, "5 eV": 8.5}, "colour_CIELAB": {"L*": 77, "a*": -1, "b*": -1, "C*": 1}, "sunlight_absorbed_by_an_opaque_piece_percent": 46, "daylight_through_a_10_nm_film_percent": 20, "width_of_hyperbolic_range_eV": 0.0, "absorption_of_a_small_sphere_in_water_um2_per_um3": {"400 to 700 nm": 11, "700 to 1350 nm": 5.3}, "mean_interband_ε2_from_800_to_2500_nm": 26}, "structure": {"cell": {"a": 4.248, "c": 8.041}, "sites": [["Eu", "1a", 0, 0, 0], ["Pd", "1b", 0, 0, 0.5], ["Al", "4i", 0, 0.5, 0.328], ["Si", "2h", 0.5, 0.5, 0.1448]], "relaxed_in": "r²SCAN", "starting_structure": "a guess, made by putting other elements into another crystal's structure, and relaxing or resizing it with learned potentials"}, "ground_state": {"method": "r²SCAN", "program": "dft", "energy_above_hull_meV_per_atom": 0, "magnetic_order": "ferromagnetic", "kind_of_order_is_decided_in_this_method": false}, "notes_on_the_results": {"notes": ["The free electrons' plasma energy is 3.57 eV (3.9 across c and 2.9 along c). The plasmon is given for light polarised across c, where the crystal conducts best. That polarisation's ε₁ first rises through zero at 1.09 eV, but with an ε₂ of 21 that is too damped to count as a plasmon. The lowest zero that is sharp, or has little loss, is the plasmon at 15.67 eV.", "For light polarised across c, the ε₂ of the transitions between bands is already over 1 at 0.3 eV, the lowest energy that is looked at, so no onset is given. A clear window, in which it stays under 1 just above the plasmon, is looked for only where the plasmon lies under 5 eV.", "At 633 nm, depending on the polarisation, it reflects 50% across c and 53% along c, a contrast of 3 points.", "The absorption of a small sphere of it in water has no strong, clear peak between 0.5 and 5 eV, but rises to 56 μm² per μm³ by 5 eV. The sphere's plasmon needs ε₁ near −3.5 and a small ε₂.", "From 0.49 eV to 1.09 eV, ε₁ is negative for one polarisation and positive for another, and that is the widest of several such stretches. But to count as hyperbolic it has to be larger in size than ε₂ in both, and no such range is 0.05 eV wide. Within that stretch it comes nearest at 0.86 eV, where ε is −12 + 26i across c and 13 + 28i along c.", "The remaining notes are on the crystal's structure and ground state.", "The magnetic order is undecided, since the lowest states are too close to rank with confidence."]}, "run_times": {"this_property": ["r²SCAN single point with independent-particle optics (8 atoms, 576 k-points, 92 bands, k·p interpolation between the k-points, spin-polarised): 2.1 min on 4 vCPUs (Intel Xeon)."]}}